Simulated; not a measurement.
{"formula": "PbY2CdO6", "space_group": "R3", "property": "effective masses", "method": {"name": "r²SCAN without spin–orbit coupling or phonons, as the bare bands' conductivity masses, averaged over each edge's carriers at 300 K", "program": "The DFT code and BoltzTraP2 26.3.1", "known_error": "We have no test on bands as narrow as its holes', whose masses depend strongly on the functional, and whose real carriers often hop as small polarons, while in our tests the electrons' masses of 12 semiconductors were 8% off HSE06's."}, "notes": ["A carrier's mass is the harmonic mean over directions.", "The distance to the next band is the least at one k-point, among the states within 0.1 eV of the edge.", "The remaining notes are on the crystal's structure and ground state.", "The gap of an oxide of Zn, Cd, In or tetravalent Sn in r²SCAN is often half the real one."], "structure": {"cell": {"a": 5.735, "c": 15.122}, "sites": [["Pb", "3a", 0, 0, 0], ["Y", "3a", 0, 0, 0.2118], ["Y", "3a", 0, 0, 0.7104], ["Cd", "3a", 0, 0, 0.4894], ["O", "9b", 0.0133, 0.3106, 0.6061], ["O", "9b", 0.0502, 0.6729, 0.7694]], "relaxed_in": "r²SCAN", "starting_structure": "a calculated one from the Alexandria database"}, "values": {"electron_mass_mₑ": 0.49, "electron_masses_by_direction_mₑ": {"in the ab plane": 0.51, "along c": 0.44}, "electron_density_of_states_mass_mₑ": 0.47, "effective_density_of_conduction_states_at_300_K_per_cm3": 8.2e+18, "conduction_bottom_at": "Γ", "distance_to_the_next_conduction_band_eV": 3.42, "hole_mass_mₑ": 4.4, "hole_masses_by_direction_mₑ": {"in the ab plane": 5.4, "along c": 3.2}, "hole_density_of_states_mass_mₑ": 8.6, "effective_density_of_valence_states_at_300_K_per_cm3": 6.4e+20, "valence_top_at": "Γ", "distance_to_the_next_valence_band_eV": 0.0}, "ground_state": {"method": "r²SCAN", "program": "dft", "energy_above_hull_meV_per_atom": 38, "magnetic_order": "none"}, "run_times": {"this_property": ["r²SCAN single point with band energies, 4 runs (10 atoms, 4×4×4 k-mesh): from 8 s (bands at 60 k-points) to 14 s (bands at 135 k-points) on 4 vCPUs, summing to 40 s.", "r²SCAN single point with band energies, 3 runs (10 atoms, 4×4×4 k-mesh): from 11 s (bands at 320 k-points) to 23 s (bands at 288 k-points) on 16 vCPUs, summing to 50 s.", "BoltzTraP2, band interpolation and Boltzmann transport (10 atoms, 5 bands, 474 irreducible k-points): 27 s on 4 vCPUs (Intel Xeon).", "Together these used 18 vCPU-minutes."]}}